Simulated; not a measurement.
{"formula": "Sr3Mn2TiO9", "space_group": "P-3m1", "property": "band gap", "method": {"name": "HSE06, without phonons or spin–orbit coupling", "program": "dft", "known_error": "In our tests on 44 magnetic insulators of 3d metals, HSE06 missed the measured gap, mostly an edge of absorption, by 0.7 eV on average, and was usually too wide."}, "notes": ["HSE06's band edges were sought on its k-mesh, at points where the ground state's bands lie at or near their edges, and where its own levels pointed to a narrower gap. So a place that symmetry doesn't fix is usually taken from those bands, and is only rough.", "Excitations within a partly filled d shell can absorb light far below this gap.", "Coordinates of k are in the reciprocal axes of the conventional cell.", "The remaining notes are on the crystal's structure and ground state.", "r²SCAN+U can choose the wrong magnetic order, or give one to a crystal that really has none."], "values": {"band_gap_eV": 2.76, "gap_type": "indirect", "valence_top_at": "A", "conduction_bottom_at": "Γ", "least_direct_gap_eV": 2.97, "least_direct_gap_at": "near k = (0, 0.13, 0.19)", "sizes_of_the_largest_moments_within_atomic_spheres_μB": {"Mn": 2.55}}, "structure": {"cell": {"a": 5.42, "c": 6.64}, "sites": [["Sr", "1a", 0, 0, 0], ["Sr", "2d", "1/3", "2/3", 0.3279], ["Mn", "2d", "1/3", "2/3", 0.8353], ["Ti", "1b", 0, 0, 0.5], ["O", "3e", 0.5, 0, 0], ["O", "6i", 0.1694, 0.8306, 0.6698]], "relaxed_in": "r²SCAN+U (U = 1.7 eV on Mn and 1.4 eV on Ti)", "starting_structure": "a calculated one from the Alexandria database"}, "ground_state": {"method": "r²SCAN+U", "program": "dft", "energy_above_hull_meV_per_atom": 11, "band_gap_eV": 1.64, "magnetic_order": "antiferromagnetic"}, "run_times": {"this_property": ["HSE06 single point with band energies (15 atoms, 4×4×4 k-mesh, bands at 2 k-points, spin-polarised): 58 s on 16 vCPUs (AMD EPYC)."]}}